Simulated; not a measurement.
{"formula": "UFe4P12", "space_group": "Im-3", "property": "a calculation that gave no result", "of": {"calculation": "a core-hole calculation", "settings": {"element": "U", "functional": "hse06"}}, "method": {"name": "a core-hole calculation in HSE06, for the crystal as relaxed in r²SCAN", "program": "dft"}, "notes": ["The remaining notes are on the crystal's structure and ground state.", "A partly filled 5f shell has several states in r²SCAN, and a calculation can end in one that is up to 0.1 eV per atom above the lowest, with another gap and another ranking of the magnetic orders.", "The ground state's moments on uranium are the spins alone, without the orbital moments that spin–orbit coupling brings. The real moments on uranium, and their order, may be quite different, or they may vanish.", "r²SCAN can choose the wrong magnetic order, or give one to a crystal that really has none."], "caution": "The crystal's structure or ground state is in some doubt; see the notes after the results.", "structure": {"cell": {"a": 7.746}, "sites": [["U", "2a", 0, 0, 0], ["Fe", "8c", 0.25, 0.25, 0.25], ["P", "24g", 0, 0.1511, 0.35]], "relaxed_in": "r²SCAN", "starting_structure": "a calculated one from the Materials Project"}, "ground_state": {"method": "r²SCAN", "program": "dft", "energy_above_hull_meV_per_atom": 0, "magnetic_order": "ferromagnetic", "kind_of_order_is_decided_in_this_method": false}, "notes_on_the_results": {"notes": ["The DFT code gave no binding energy, since with the hole the supercell's moments or occupations changed by more than it allows for a hole.", "The remaining notes are on the crystal's structure and ground state.", "In r²SCAN, a gap as narrow as this crystal's is often half the real one, or less."]}, "run_times": {"this_calculation": ["HSE06 single point (34 atoms, 18 k-points, spin-polarised): 25 min on 16 vCPUs (AMD EPYC).", "PBEsol+U DFPT permittivity and Born charges with their ground state (34 atoms, 96 k-points, 768-point k-mesh for the field's response in a reduced basis, spin-polarised): 42 min on 32 vCPUs (Intel Xeon).", "pydefect, image-charge correction: 2 s on 4 vCPUs (Intel Xeon).", "HSE06 ΔSCF core-level binding energy from a ground state and a core-hole run, with its final state rejected (102 atoms, 6 k-points, spin-polarised): 2.5 h on 32 vCPUs (Intel Xeon).", "Together these used 109 vCPU-hours."]}}